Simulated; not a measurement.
{"formula": "Ho5Pt4", "space_group": "Pnma", "property": "electric field gradients and quadrupole couplings", "method": {"name": "r²SCAN", "program": "our DFT code", "known_error": "These runs use's own PAW data, which differ from the ground state's."}, "notes": ["The gradients are for atoms at rest. Vzz is the tensor's principal value of largest size. A site's number counts its element's sites in the structure's order.", "Spin–orbit coupling is left out, which can move the gradients at and beside Pt. In our tests it moved some heavy elements' by next to nothing, and Bi's in Bi₂Se₃ by over half.", "In our tests on five metals of lanthanides with 4f in the core, each relaxed in both codes, our DFT code's and VASP's gradients at atoms other than the lanthanide and Pt differed by up to a quarter, and small ones and their asymmetries by more.", "The remaining notes are on the crystal's structure and ground state.", "Ho is calculated as trivalent, with its 4f electrons held in the core, so their moment and levels are left out. Its PAW file is pslibrary's, regenerated with an added f projector that was set by agreement with VASP."], "caution": "Some of these results are doubtful; see the notes after them.", "values": {"sites": {"Ho1": {"Vzz_1e21_V_per_m2": null}, "Ho2": {"Vzz_1e21_V_per_m2": null}, "Ho3": {"Vzz_1e21_V_per_m2": null}, "Pt1": {"Vzz_1e21_V_per_m2": -25.7, "asymmetry": 0.26, "Vzz_axis": "towards a neighbouring Pt"}, "Pt2": {"Vzz_1e21_V_per_m2": -23.1, "asymmetry": 0.27, "Vzz_axis": "towards a neighbouring Pt"}, "Pt3": {"Vzz_1e21_V_per_m2": 19.8, "asymmetry": 0.5, "Vzz_axis": "at 31° to its shortest bond (to Ho)"}}}, "structure": {"cell": {"a": 7.433, "b": 14.439, "c": 7.512}, "sites": [["Ho", "4c", 0.1829, 0.25, 0.0112], ["Ho", "8d", 0.0009, 0.5932, 0.6804], ["Ho", "8d", 0.1557, 0.6222, 0.1664], ["Pt", "4c", 0.0481, 0.25, 0.6134], ["Pt", "4c", 0.3167, 0.25, 0.3579], ["Pt", "8d", 0.1851, 0.0413, 0.9665]], "relaxed_in": "r²SCAN", "starting_structure": "a calculated one from the Materials Project"}, "ground_state": {"method": "r²SCAN", "program": "our DFT code", "energy_above_hull_meV_per_atom": null, "magnetic_order_without_4f_moments": "none"}, "notes_on_the_results": {"notes": ["In 10²¹ V/m², Vzz comes out as −4.65 (asymmetry 0.17) at Ho1, −6.28 (asymmetry 0.14) at Ho2 and −5.31 (asymmetry 0.80) at Ho3. That isn't given as a value, since the 4f electrons are frozen as a round shell, which leaves out their own gradient.", "By Löwdin's projections in our DFT code, Pt1's d orbitals hold 9.02 electrons, and dxy + dx²−y² − (dxz + dyz)/2 − dz² is +0.02, with z along the axis of Vzz; Pt2's d orbitals hold 9.04 electrons, and dxy + dx²−y² − (dxz + dyz)/2 − dz² is 0.00, with z along the axis of Vzz; Pt3's d orbitals hold 9.02 electrons, and dxy + dx²−y² − (dxz + dyz)/2 − dz² is +0.01, with z along the axis of Vzz. These counts move charge from anions to cations, so they compare only between sites with like neighbours, and to about 0.03 electron. A positive imbalance makes Vzz more positive, but uneven p orbitals, which aren't counted, often outweigh it.", "The gradient at Pt1, Pt2 and Pt3 is what is left of large parts that cancel.", "We haven't compared a gradient at Pt1, Pt2 and Pt3 with measurement, so the known error doesn't cover it.", "The remaining notes are on the crystal's structure and ground state.", "We don't give the energy above the hull, which is in doubt."]}, "run_times": {"this_property": ["Our DFT code, r²SCAN single point with electric field gradients (36 atoms, 144 k-points): 44 s on 16 vCPUs (Intel Xeon).", "Our DFT code, r²SCAN single point with electric field gradients on a coarser k-mesh as a check (36 atoms, 64 k-points): 2.2 min on 4 vCPUs (Intel Xeon).", "Our DFT code, r²SCAN single point (36 atoms, 144 k-points): 90 s on 16 vCPUs (AMD EPYC).", "Together these used 45 vCPU-minutes."]}}